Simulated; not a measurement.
{"material": "amorphous W₆₀B₄₀", "nominal_atomic_percent": {"B": 40.0, "W": 60.0}, "how_its_cells_were_made": "The learned potential PET-MAD-S 1.6 cooled 6 melts of about 100 atoms (starting temperature 4500 K) at 120 K/ps, with its pressure corrected to DFT's, to 45% of their starting temperature, and then to 300 K in a few ps. VASP, in r²SCAN at one k-point, without spin, then relaxed each glass's atoms and volume at 0 K. So fast a quench leaves more disorder than a real glass has, and the composition may really crystallise or unmix.", "cell": "Number 1 of 6. One cell's values scatter about the glass's.", "atoms_in_the_cell": {"B": 40, "W": 60}, "structure": {"method": "A learned potential's quench, relaxed in r²SCAN by VASP.", "cubic_cell_side_angstrom": 10.675, "positions_angstrom": {"B": [[7.9, 4.48, 2.11], [4.74, 0.85, 2.23], [10.37, 2.06, 6.1], [5.13, 10.34, 4.88], [8.55, 10.08, 4.09], [1.51, 1.05, 10.1], [4.01, 9.28, 10.06], [7.34, 5.04, 6.91], [9.77, 3.5, 5.14], [7.48, 8.64, 3.91], [1.07, 4.01, 0.69], [3.98, 2.45, 1.89], [5.11, 3.57, 5.18], [9.33, 0.5, 1.13], [7.63, 0.4, 1.05], [6.93, 0.31, 9.99], [10.65, 9.77, 8.05], [2.74, 4.39, 7.46], [3.4, 6.31, 4.75], [4.83, 3.15, 9.64], [2.83, 7.93, 4.24], [1.53, 0.09, 4.59], [6.3, 3.61, 6.69], [6.37, 0.46, 7.53], [3.86, 8.72, 1.18], [0.58, 4.45, 4.78], [1.98, 0.38, 2.92], [7.25, 3.63, 0.7], [2.07, 3.05, 8.31], [5.86, 6.45, 1.89], [3.02, 5.69, 0.4], [7.87, 0.92, 6.7], [9.9, 3.56, 8.91], [2.59, 1.5, 8.64], [6.96, 7.75, 1.22], [10.42, 7.93, 0.49], [10.11, 7.06, 2.73], [0.27, 7.39, 6.23], [9.82, 6.45, 10.42], [2.36, 1.95, 2.24]], "W": [[9.72, 8.27, 4.55], [7.39, 5.81, 0.17], [10.36, 0.09, 3.04], [5.8, 2.89, 3.13], [7.55, 4.16, 4.7], [3.79, 7.98, 8.08], [8.52, 3.01, 7.17], [8.54, 9.08, 1.97], [10.03, 4.64, 2.98], [8.58, 1.61, 4.65], [1.74, 9.02, 5.9], [4.84, 5.41, 6.53], [1.95, 1.4, 6.42], [8.96, 8.13, 7.25], [8.34, 8.18, 10.01], [2.88, 0.11, 0.84], [0.8, 2.27, 4.08], [7.1, 6.94, 5.44], [6.59, 0.13, 3.22], [4.61, 8.11, 5.57], [2.85, 2.85, 10.57], [4.0, 5.23, 9.12], [5.91, 1.89, 0.61], [6.71, 3.93, 9.08], [4.23, 10.58, 6.86], [3.82, 9.65, 3.22], [5.82, 9.76, 0.87], [4.61, 0.78, 9.38], [0.85, 6.12, 1.33], [3.65, 1.56, 4.24], [0.48, 3.93, 7.01], [1.24, 8.72, 2.51], [9.53, 4.27, 0.29], [10.67, 10.05, 10.47], [0.15, 1.46, 8.38], [10.04, 10.57, 5.99], [6.08, 9.28, 8.7], [7.14, 9.65, 5.84], [2.14, 10.02, 8.71], [0.42, 7.6, 8.64], [2.52, 4.18, 2.53], [5.1, 7.27, 10.61], [8.51, 10.53, 8.41], [0.39, 1.97, 1.15], [2.77, 4.02, 5.19], [1.16, 6.49, 4.2], [6.13, 1.64, 5.66], [5.27, 5.5, 3.8], [7.9, 6.55, 3.02], [2.19, 6.38, 6.84], [4.94, 4.49, 1.03], [8.62, 1.88, 10.1], [2.19, 7.93, 10.6], [9.52, 5.69, 5.78], [4.3, 2.75, 7.43], [6.46, 6.74, 8.23], [3.5, 6.83, 2.36], [8.4, 2.3, 2.17], [1.2, 5.03, 9.33], [9.0, 5.59, 8.47]]}}, "density": {"method": "The volume that VASP's r²SCAN gave after the learned potential's quench.", "known_error": "Against 31 measured amorphous metals it was 3% high on average, and its root-mean-square error in a change was 9%.", "g_per_cm3": 15.6}, "resistivity": {"method": "Calculated by the Kubo–Greenwood formula, in r²SCAN without spin, by our plane-wave PAW DFT code, at 500 eV on a shifted 3×3×3 mesh. The formula's delta function is broadened to a half-width of 0.1 eV at 1/e of its height. The conductivity is averaged over the axes. The structure is VASP's relaxed one, with no thermal motion, so the temperature enters only by the Fermi function. Spin–orbit coupling, localisation beyond the cell, and a real sample's impurities, voids and surfaces are left out.", "known_error": "It narrowly missed our bar on 93 measured amorphous metals with under 40% of Mn, Fe and Co. It was about 10% low on average, and the root-mean-square error of the logarithm was 26% (32% among films), against 53% for one constant. By a split made afterwards, the 71 that are based on transition metals give 21% against 28%, with 83% of clearly different pairs in the right order, where our bar is 85%. All ten that measure over 300 µΩ cm came out at 0.4 to 0.7 of that. Only one of the 93 held nitrogen, and none was a boride or phosphide of an early transition metal.", "cautions": ["Some of these results are doubtful; see the notes after them."], "at_300_k_microohm_cm": 183.0, "at_other_broadenings_microohm_cm": {"0.05 eV": 192.0, "0.2 eV": 169.0, "0.4 eV": 155.0}, "notes_on_the_results": {"cautions": ["In this cell, the program found no broadening at which the conductivity is level at 300 K.", "Among the checked alloys that were calculated at 100 to 200 µΩ cm, one constant did as well as this method (22%), so a small difference from another such alloy may not be real."]}}, "density_of_states": {"method": "Our sums over the same levels, in r²SCAN without spin, by our plane-wave PAW DFT code, each broadened by exp(−x²/s²) with s = 0.15 eV, and counting both spins.", "known_error": "It wasn't checked against measurements. A measured Sommerfeld coefficient is larger than the bare one, by the electrons' coupling to vibrations and spins.", "at_the_fermi_level_per_ev_and_atom": 0.39}, "run_times": ["r²SCAN ground state and Kubo–Greenwood sums in our DFT code (100 atoms): 125 s on 16 vCPUs (AMD EPYC)."]}